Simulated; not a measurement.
{"formula": "RbBi4S6", "space_group": "Cmcm", "property": "relaxed structure and formation energy", "method": {"name": "r²SCAN+rVV10", "program": "dft"}, "notes": ["A learned potential took the relaxation's first steps, and DFT finished it. No distortion of lower symmetry was looked for, except any that an order of spins or orbitals brings, so the crystal may be unstable against one.", "The values with spin–orbit coupling rest on a further run, with no atom moved. All the others leave it out. In our tests on four compounds of Pb, formation energies lay 0.12 eV per atom below measured enthalpies on average without the coupling, and 0.03 below with it.", "The hull is built from a list of measured and predicted phases of these elements, in the same method. Most of those were relaxed by a learned potential and then loosely by DFT, which in a few left the potential's cell as it was.", "Without spin–orbit coupling, which lowers free atoms of Tl, Pb, Bi and Po, the cohesive energy is too high.", "The states at the Fermi level are averaged over about 0.1 eV.", "A label such as Bi1 counts that element's sites, in the structure's order.", "The formation energy is relative to bcc Rb, rhombohedral Bi and orthorhombic S₈.", "Our list of phases has no other structure of this formula, so none was compared."], "values": {"formation_energy_eV_per_atom": -0.572, "energy_above_hull_meV_per_atom": 52, "cohesive_energy_eV_per_atom": 3.25, "band_gap_eV": 0.0, "states_at_fermi_level_per_eV_per_atom": 0.16, "unenhanced_sommerfeld_coefficient_mJ_per_K2_per_mol_of_atoms": 0.37, "density_g_per_cm3": 6.26, "volume_Å3_per_atom": 26.86, "magnetic_order": "none", "formation_energy_with_spin_orbit_eV_per_atom": -0.492, "band_gap_with_spin_orbit_eV": 0.0, "states_at_fermi_level_with_spin_orbit_per_eV_per_atom": 0.15, "dimensions_of_bonding": 3, "is_polar": false, "nearest_neighbours_Å": {"Bi–S": 2.59, "Rb–S": 3.21}, "neighbours": {"Rb": "8 S (2 at 3.21, 4 at 3.36 and 2 at 3.69 Å) [1 more S at 4.23 Å]", "Bi1 and Bi2": "6 S at 2.59 to 3.07 Å", "S1": "6 Bi (4 at 2.93 and 2 at 3.06 Å)", "S2": "2 Bi at 2.59 Å (138° apart) and 2 Rb at 3.21 Å", "S3": "5 Bi (2 at 2.81, 1 at 3.04 and 2 at 3.07 Å) and 1 Rb at 3.69 Å", "S4": "3 Bi (1 at 2.70 and 2 at 2.75 Å) and 2 Rb at 3.36 Å"}, "shortest_distances_of_other_pairs_Å": {"Bi–Bi": 3.98}, "lowest_mixture_of_other_formulas": [{"formula": "Rb2Bi8S13", "space_group": "C2/m", "share_of_atoms": 0.697, "formation_energy_eV_per_atom": -0.631, "structure_is_by_analogy": true}, {"formula": "RbBi3S5", "space_group": "C2/m", "share_of_atoms": 0.273, "formation_energy_eV_per_atom": -0.678, "structure_is_by_analogy": true}, {"formula": "Bi", "share_of_atoms": 0.03}], "energy_above_that_mixture_meV_per_atom": 52}, "structure": {"cell": {"a": 4.303, "b": 13.238, "c": 20.744}, "sites": [["Rb", "4c", 0, 0.1512, 0.25], ["Bi", "8f", 0, 0.098, 0.6336], ["Bi", "8f", 0, 0.3658, 0.5435], ["S", "4a", 0, 0, 0], ["S", "4c", 0, 0.8314, 0.25], ["S", "8f", 0, 0.255, 0.0847], ["S", "8f", 0, 0.473, 0.6543]], "relaxed_in": "r²SCAN+rVV10", "before_relaxation": {"source": "a calculated one from the Alexandria database", "space_group": "Cmcm", "cell": {"a": 4.319, "b": 13.538, "c": 21.07}, "sites": [["Rb", "4c", 0, 0.1517, 0.25], ["Bi", "8f", 0, 0.097, 0.6341], ["Bi", "8f", 0, 0.3656, 0.5412], ["S", "4a", 0, 0, 0], ["S", "4c", 0, 0.8307, 0.25], ["S", "8f", 0, 0.2568, 0.0812], ["S", "8f", 0, 0.4739, 0.6524]]}}, "notes_on_the_results": {"notes": ["Through its 6 S, Bi1 shares edges with 7 Bi, and corners with 4 Bi (Bi–S–Bi 138 to 180°). Through its 6 S, Bi2 shares edges with 10 Bi, and corners with 4 Bi (Bi–S–Bi 175 to 180°). That count leaves out Rb.", "The relaxed crystal is itself among the listed phases, one from Alexandria.", "No moments survive from a start with parallel spins."], "on_the_method": {"known_error": "On compounds with a large volume per atom in our tests, it missed measured formation enthalpies by 0.06 eV per atom and volumes by 1.7% on average. Its competing phases and elements may have used any of our builds. Put on one zero, their energies agreed within 0.13 meV per atom in nine of ten, but about one magnetic run in fifty ended in another state."}}, "run_times": {"relaxation_and_ground_state": ["The learned potential PET-MAD, first guess at the structure, which DFT may not use (22 atoms): 11 s on 4 vCPUs (AMD EPYC).", "r²SCAN+rVV10 single point, 4 runs (22 atoms): from 11 s (54 k-points, light settings) to 26 s (160 k-points) on 16 vCPUs, summing to 65 s.", "r²SCAN+rVV10 relaxation (22 atoms, 96 k-points, 9 steps): 45 s on 16 vCPUs (Intel Xeon).", "r²SCAN+rVV10 single point with band energies (22 atoms, 80 k-points, bands at 90 k-points): 36 s on 16 vCPUs (Intel Xeon).", "r²SCAN+rVV10 single point with density of states (22 atoms, 54 k-points, 432-point k-mesh for the density of states): 47 s on 16 vCPUs (Intel Xeon).", "r²SCAN+rVV10+SOC single point with density of states (22 atoms, 54 k-points, 432-point k-mesh for the density of states): 2.5 min on 16 vCPUs (Intel Xeon).", "Together these used 91 vCPU-minutes."]}}